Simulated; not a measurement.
{"formula": "TiBi4", "space_group": "Ibam", "property": "Bader charges", "method": {"name": "r²SCAN+rVV10, with Bader's analysis of the density", "program": "our DFT code", "known_error": "In our tests on over 100 crystals, our DFT code's and VASP's mean charges of an element differed by 0.01 e in the median, and by about 0.3 e at most, in perchlorates, where our DFT code's match a calculation with all the electrons."}, "notes": ["Sites are numbered by element in the order of the structure's list, and are given only where an element's atoms differ by 0.05 e or more.", "A Bader charge is not an oxidation state: in a salt it's usually smaller, and in an alloy it also counts how the atoms share the space.", "Our own script averages the atoms' charges, and gives any maximum of the density on a bond between two like atoms of a non-metal or metalloid to those atoms.", "Electrons between the atoms, as in an electride, count as an atom's unless the density has a maximum there.", "The values leave out spin–orbit coupling."], "values": {"mean_charges_e": {"Ti": 0.99, "Bi": -0.25}, "charges_of_unlike_sites_e": {"Bi1": -0.3, "Bi2": -0.19}, "mean_basin_volumes_Å3": {"Ti": 12.4, "Bi": 32.5}}, "structure": {"cell": {"a": 7.274, "b": 13.403, "c": 5.848}, "sites": [["Ti", "4a", 0, 0, 0.25], ["Bi", "8j", 0.1585, 0.1671, 0], ["Bi", "8j", 0.1724, 0.4185, 0]], "relaxed_in": "r²SCAN+rVV10", "starting_structure": "a calculated one from the Alexandria database"}, "ground_state": {"method": "r²SCAN+rVV10", "program": "our DFT code", "energy_above_hull_meV_per_atom": 77, "magnetic_order": "none"}, "run_times": {"this_property": ["Our DFT code, r²SCAN+rVV10 single point with Bader charges (10 atoms, 320 k-points): 30 s on 16 vCPUs (Intel Xeon)."]}}